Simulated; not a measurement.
{"formula": "LiAuAl", "space_group": "P6_3/mmc", "property": "electric field gradients and quadrupole couplings", "method": {"name": "r²SCAN", "program": "dft", "known_error": "These runs use's own PAW data, which differ from the ground state's."}, "notes": ["The gradients are for atoms at rest. Vzz is the tensor's principal value of largest size. A coupling is the size of eQVzz/h, for the isotope's tabulated quadrupole moment Q (Stone, IAEA, INDC(NDS)-0833, 2021).", "Spin–orbit coupling is left out, which can move the gradients at and beside Au. In our tests it moved some heavy elements' by next to nothing, and Bi's in Bi₂Se₃ by over half."], "caution": "Some of these results are doubtful; see the notes after them.", "values": {"sites": {"Li": {"Vzz_1e21_V_per_m2": 0.01}, "Au": {"Vzz_1e21_V_per_m2": 16.1, "asymmetry": 0.0, "Vzz_axis": "along c (towards a neighbouring Al)", "isotope": "197Au", "quadrupole_coupling_size_MHz": 213, "highest_NQR_line_MHz": 106}, "Al": {"Vzz_1e21_V_per_m2": 2.09, "asymmetry": 0.0, "isotope": "27Al", "quadrupole_coupling_size_MHz": 7.41, "highest_NQR_line_MHz": 2.22}}}, "structure": {"cell": {"a": 4.458, "c": 5.469}, "sites": [["Li", "2a", 0, 0, 0], ["Au", "2c", "1/3", "2/3", 0.25], ["Al", "2d", "1/3", "2/3", 0.75]], "relaxed_in": "r²SCAN", "starting_structure": "a calculated one from the Open Quantum Materials Database"}, "ground_state": {"method": "r²SCAN", "program": "dft", "energy_above_hull_meV_per_atom": 0, "magnetic_order": "none"}, "notes_on_the_results": {"notes": ["By Löwdin's projections in the DFT code, Au's d orbitals hold 9.62 electrons, and dxy + dx²−y² − (dxz + dyz)/2 − dz² is 0.00, with z along the axis of Vzz. These counts move charge from anions to cations, so they compare only between sites with like neighbours, and to about 0.03 electron. A positive imbalance makes Vzz more positive, but uneven p orbitals, which aren't counted, often outweigh it.", "The gradient at Au is less sure than the known error says. Those of linear gold(I) were 11 to 38% too small, and those of square-planar gold(III) up to 1.9 mm/s off, most of all where the measured one is near zero.", "At Li and Al, a coarser mesh of k-points may change the gradient by up to a quarter, or by 0.04 × 10²¹ V/m² where it is small.", "At Li the asymmetry comes out as 0.00, and 7Li's coupling and highest NQR line as 0.0091 and 0.0045 MHz. Only Vzz is given as a value, and it shows only that the gradient is near zero, since in a metal so small a one may be mostly the k-mesh's noise.", "The remaining notes are on the crystal's structure and ground state.", "Learned potentials relaxed some other structures of this formula and put them higher, and DFT didn't calculate them, so one may still be lower."]}, "run_times": {"this_property": ["r²SCAN single point with electric field gradients (6 atoms, 4,860 k-points): 30 s on 4 vCPUs (Intel Xeon).", "r²SCAN single point with electric field gradients on a coarser k-mesh as a check (6 atoms, 2,352 k-points): 16 s on 4 vCPUs (Intel Xeon).", "r²SCAN single point (6 atoms, 1,089 k-points): 11 s on 4 vCPUs (Intel Xeon).", "Together these used 3.8 vCPU-minutes."]}}